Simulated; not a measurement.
{"formula": "RhSn4S8", "space_group": "R-3m", "property": "a calculation that gave no result", "of": {"calculation": "a Mössbauer calculation", "settings": {"element": "Sn"}}, "method": {"name": "a Mössbauer calculation, for the crystal as relaxed in r²SCAN", "program": "dft"}, "caution": "The crystal's structure or ground state is in some doubt; see the notes after the results.", "structure": {"cell": {"a": 7.471, "c": 17.937}, "sites": [["Rh", "3a", 0, 0, 0], ["Sn", "3b", 0, 0, 0.5], ["Sn", "9d", 0.5, 0, 0.5], ["S", "6c", 0, 0, 0.2488], ["S", "18h", 0.152, 0.848, 0.0805]], "relaxed_in": "r²SCAN", "starting_structure": "a calculated one from the Alexandria database"}, "ground_state": {"method": "r²SCAN", "program": "dft", "energy_above_hull_meV_per_atom": 56, "magnetic_order": "ferromagnetic"}, "notes_on_the_results": {"notes": ["The electrons settled in another state when they were calculated again.", "The remaining notes are on the crystal's structure and ground state.", "DFT often gives a metal weak moments that the real one lacks, so this one's may not be real.", "The moments vanish in a run with spin–orbit coupling, so the magnetic order that is given may exist only without it."]}, "run_times": {"this_calculation": ["r²SCAN single point with electric field gradients, 2 runs (13 atoms, 9×9×9 k-mesh, spin-polarised): 44 to 47 s each on 16 vCPUs (AMD EPYC)."]}}